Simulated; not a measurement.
{"formula": "Hf4InC3", "space_group": "P6_3/mmc", "property": "optical response and colour of a metal", "method": {"name": "r²SCAN", "program": "dft", "known_error": "In our tests on 21 metals, its reflectance near 633 nm missed the measured one by 4 percentage points in the median, but by 19 to 28 in copper, TiN and AuAl₂, and in an earlier test by 38 in VN."}, "notes": ["The spectrum is that of independent particles, without local fields or spin–orbit coupling. The free electrons' damping isn't calculated, but taken as 0.1 eV. The transitions between bands are smeared by 0.1 eV, and their lifetimes, which would smooth peaks and dips, are left out.", "A reflectance is a flat surface's at normal incidence, and the colour is that of its mirror reflection in daylight. They and ε are means over polarisations. The film is free-standing and has that mean ε, and the sunlight is AM1.5G. The sphere is far smaller than the wavelength, and a value for a range is a mean over photon energy.", "The lowest plasmon is taken as the first energy at which ε₁ rises through zero with an ε₂ under 2, or under 5 if that zero is sharp. The strongest peak of energy loss can lie far higher. Over 8 eV ε₁ often grazes zero, so the plasmon can be many eV wide, and another zero could have counted. Its energy hasn't been tested against measurement."], "values": {"unscreened_plasma_energy_of_free_electrons_eV": 3.32, "least_unscreened_plasma_energy_over_polarisations_eV": 1.72, "polarisation_of_plasmon_and_onset": "across c", "lowest_plasmon_eV": 16.53, "interband_onset_eV": null, "reflectance_percent": {"450 nm": 45, "550 nm": 49, "633 nm": 52, "650 nm": 52}, "permittivity_at_633_nm": {"ε1": 3.9, "ε2": 22}, "interband_ε2": {"0.5 eV": 34, "0.75 eV": 28, "1 eV": 20, "1.25 eV": 17, "1.5 eV": 19, "2 eV": 21, "3 eV": 12, "5 eV": 9.7}, "colour_CIELAB": {"L*": 76, "a*": 1, "b*": 5, "C*": 6}, "sunlight_absorbed_by_an_opaque_piece_percent": 49, "daylight_through_a_10_nm_film_percent": 26, "width_of_hyperbolic_range_eV": 0.0, "absorption_of_a_small_sphere_in_water_um2_per_um3": {"400 to 700 nm": 15, "700 to 1350 nm": 5.6}, "mean_interband_ε2_from_800_to_2500_nm": 23}, "structure": {"cell": {"a": 3.31, "c": 25.389}, "sites": [["Hf", "4e", 0, 0, 0.152], ["Hf", "4f", "1/3", "2/3", 0.0505], ["In", "2c", "1/3", "2/3", 0.25], ["C", "2a", 0, 0, 0], ["C", "4f", "1/3", "2/3", 0.6076]], "relaxed_in": "r²SCAN", "starting_structure": "a guess, made by putting other elements into another crystal's structure, and relaxing or resizing it with learned potentials"}, "ground_state": {"method": "r²SCAN", "program": "dft", "energy_above_hull_meV_per_atom": 0, "magnetic_order": "none"}, "notes_on_the_results": {"notes": ["The free electrons' plasma energy is 3.32 eV (3.9 across c and 1.7 along c). The plasmon is given for light polarised across c, where the crystal conducts best. That polarisation's ε₁ first rises through zero at 1.10 eV, but with an ε₂ of 15 that is too damped to count as a plasmon. The lowest zero that is sharp, or has little loss, is the plasmon at 16.53 eV.", "Up to 8 eV, the mean ε₂ of the transitions between bands has local peaks of 22 at 1.9 eV and 9.9 at 4.9 eV. For light polarised across c, the ε₂ of the transitions between bands is already over 1 at 0.3 eV, the lowest energy that is looked at, so no onset is given. A clear window, in which it stays under 1 just above the plasmon, is looked for only where the plasmon lies under 5 eV.", "At 633 nm, depending on the polarisation, it reflects 54% across c and 49% along c, a contrast of 6 points by the unrounded values.", "Between 0.5 and 5 eV, a small sphere of it in water absorbs with its most prominent peak at 4.28 eV, where its cross-section for each volume is 42 μm² per μm³ and ε is 0.31 + 7.9i for the polarisation that absorbs most. The sphere's plasmon needs ε₁ near −3.5 and a small ε₂.", "From 6.06 eV to 7.04 eV, ε₁ is negative for one polarisation and positive for another, and that is the widest of several such stretches. But to count as hyperbolic it has to be larger in size than ε₂ in both, and no such range is 0.05 eV wide. Within that stretch it comes nearest at 6.74 eV, where ε is 0.76 + 6.9i across c and −0.82 + 7.7i along c."]}, "run_times": {"this_property": ["r²SCAN single point with independent-particle optics (16 atoms, 338 k-points, 244 bands, k·p interpolation between the k-points): 7.7 min on 4 vCPUs (Intel Xeon)."]}}